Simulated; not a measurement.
{"formula": "NaCuTiS3", "space_group": "Pnma", "property": "band gap", "method": {"name": "HSE06, without phonons or spin–orbit coupling, but for the values that name the coupling", "program": "dft", "known_error": "In our tests on nine compounds of Cu with an early transition metal, HSE06 was usually too wide, by 0.3 eV on average, and in two such oxides of Ag it was within 0.25."}, "notes": ["The change that spin–orbit coupling makes to the gap is from HSE06 made self-consistent with it.", "Coordinates of k are in the reciprocal axes of the conventional cell."], "values": {"band_gap_eV": 0.96, "gap_type": "direct", "valence_top_at": "Γ", "conduction_bottom_at": "Γ", "least_direct_gap_eV": 0.96, "band_gap_with_spin_orbit_eV": 0.95, "least_direct_gap_with_spin_orbit_eV": 0.95}, "structure": {"cell": {"a": 12.886, "b": 3.572, "c": 9.587}, "sites": [["Na", "4c", 0.234, 0.25, 0.0421], ["Cu", "4c", 0.4885, 0.25, 0.5947], ["Ti", "4c", 0.0116, 0.25, 0.3258], ["S", "4c", 0.0948, 0.25, 0.5653], ["S", "4c", 0.3665, 0.25, 0.761], ["S", "4c", 0.401, 0.25, 0.3728]], "relaxed_in": "r²SCAN", "starting_structure": "a calculated one from the Materials Project"}, "ground_state": {"method": "r²SCAN", "program": "dft", "energy_above_hull_meV_per_atom": 0, "band_gap_eV": 0.29, "magnetic_order": "none"}, "notes_on_the_results": {"notes": ["The conduction bands are as low at the zone-boundary point k = (0, 0, 0.5), to within 0.01 eV."]}, "run_times": {"this_property": ["HSE06 single point with band energies, 2 runs (24 atoms, 48 k-points): 48 s (bands at 2 k-points) and 53 s (bands at 5 k-points) on 32 vCPUs (AMD EPYC).", "HSE06 single point with band energies, 2 runs (24 atoms, 10 k-points): 27 s (bands at 5 k-points) and 31 s (bands at 2 k-points) on 16 vCPUs (AMD EPYC).", "HSE06 single point (24 atoms, 48 k-points): 90 s on 32 vCPUs (AMD EPYC).", "HSE06 single point (24 atoms, 10 k-points): 56 s on 16 vCPUs (AMD EPYC).", "r²SCAN+SOC single point with band energies (24 atoms, 36 k-points, with a search for the band edges over many further k-points): 25 s on 16 vCPUs (AMD EPYC).", "HSE06+SOC single point with band energies, 2 runs (24 atoms, 10 k-points): 2.4 min (bands at 2 k-points) and 3.4 min (bands at 5 k-points) on 32 vCPUs (AMD EPYC).", "Together these used 5.4 vCPU-hours."]}}